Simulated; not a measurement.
{"formula": "AgCu2F4", "space_group": "C2/c", "property": "altermagnetism and spin splitting", "method": {"name": "r²SCAN+U (U = 3 eV on Cu)", "program": "dft", "known_error": "Its classing of a given order agreed with a second analysis for all 137 antiferromagnets in our tests, so it is as sure as the calculated order and structure."}, "notes": ["These values belong to the calculated collinear order, which may well not be the real one, and another order would have others.", "The remaining notes are on the crystal's structure and ground state.", "In our tests on five chlorides and bromides, the gap in r²SCAN with a U was up to 1.5 eV too narrow. We have tested no fluoride, whose gap may be several eV too narrow.", "r²SCAN+U can choose the wrong magnetic order, or give one to a crystal that really has none.", "Where Cu is beyond divalent, the gap and the moments can be false: r²SCAN with a U gave both to LaCuO₃, whose films are paramagnetic metals (Wang et al., arXiv:2504.07369, 2025).", "With a U, an order of the d orbitals can distort a crystal far more than it really does."], "caution": "The crystal's structure or ground state is in some doubt; see the notes after the results.", "structure": {"cell": {"a": 7.606, "b": 10.49, "c": 5.205, "beta": 123.22}, "sites": [["Ag", "4e", 0, 0.3864, 0.25], ["Cu", "4a", 0, 0, 0], ["Cu", "4c", 0.25, 0.25, 0], ["F", "8f", 0.1001, 0.2001, 0.5834], ["F", "8f", 0.2182, 0.4242, 0.8651]], "relaxed_in": "r²SCAN+U (U = 3 eV on Cu)", "starting_structure": "a calculated one from the Alexandria database"}, "values": {"is_altermagnet": false, "largest_spin_moment_within_a_sphere_μB": 0.75, "best_other_order_less_best_altermagnet_meV_per_magnetic_atom": -24}, "ground_state": {"method": "r²SCAN+U", "program": "dft", "energy_above_hull_meV_per_atom": 140, "magnetic_order": "antiferromagnetic", "kind_of_order_is_decided_in_this_method": false}, "notes_on_the_results": {"notes": ["In the calculated order, spins are opposed in half of the Cu2–Cu2 pairs at 3.22 Å. An element's sites are numbered as they come in the structure. The real crystal's pattern can be another.", "It isn't an altermagnet, since a translation takes one spin's atoms to the other's, which makes the two spins' bands the same at every k-point. Of the orders that were searched, the best altermagnet lies 24 meV per magnetic atom higher. That compares the best order of each sort on the structure and k-points of the search's rougher runs, and so leaves out what each gains by relaxing.", "The remaining notes are on the crystal's structure and ground state.", "The crystal's relaxation began in space group I4_1/a with 14 atoms in the primitive cell, and didn't keep that symmetry.", "The magnetic order is undecided, since a start with parallel spins from this structure ends lower.", "Against the structure on which the magnetic orders were first compared, the lowest one's relaxation strains the crystal by up to 15.6% and shifts atoms by up to 0.25 Å.", "Relaxed from the crystal's structure, a start with parallel spins ends as low or lower, so the magnetic order is in doubt."]}}